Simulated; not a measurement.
{"formula": "Ti2PdSn", "space_group": "P4/mmm", "property": "plasma frequency and Fermi velocity", "method": {"name": "r²SCAN", "program": "The DFT code and BoltzTraP2 26.3.1", "known_error": "In our tests on 28 metals, its plasma frequencies missed the measured ones by 13% in the median and were mostly too high, most of all in the magnets Fe and FeSn, at 1.7 and 2.6 times the measured."}, "notes": ["BoltzTraP2 interpolated the bands from 270 irreducible k-points. The sums over the Fermi surface are at 300 K, without spin–orbit coupling. The plasma frequency is Drude's, unscreened. All electrons are taken to have one mean free path λ, which isn't calculated. Correlations that make electrons heavier are left out.", "These are the figures of the magnetic order that is given, and can change much with that order.", "The remaining notes are on the crystal's structure and ground state.", "r²SCAN can give a metal moments that are too large, or that the real one lacks, and can choose the wrong order."], "caution": "The crystal's structure or ground state is in some doubt; see the notes after the results.", "values": {"plasma_frequency_eV": 4.29, "rms_fermi_velocity_1e5_m_per_s": 4.64, "resistivity_times_mean_free_path_1e-16_ohm_m2": 13.4, "lowest_plasma_frequency_eV": 3.33, "highest_plasma_frequency_eV": 4.69, "resistivity_times_mean_free_path_along_best_axis_1e-16_ohm_m2": 11.5, "resistivity_times_mean_free_path_along_worst_axis_1e-16_ohm_m2": 19.7, "spin_polarisation_of_current_percent": -6}, "structure": {"cell": {"a": 4.026, "c": 4.261}, "sites": [["Ti", "2e", 0, 0.5, 0.5], ["Pd", "1a", 0, 0, 0], ["Sn", "1c", 0.5, 0.5, 0]], "relaxed_in": "r²SCAN", "starting_structure": "a calculated one from the Alexandria database"}, "ground_state": {"method": "r²SCAN", "program": "dft", "energy_above_hull_meV_per_atom": 16, "magnetic_order": "ferromagnetic", "kind_of_order_is_decided_in_this_method": false}, "notes_on_the_results": {"notes": ["The plasma frequency is 4.69 eV in the ab plane and 3.33 along c, with a root mean square of 4.29.", "The resistivity times λ is 11.5 × 10⁻¹⁶ Ω m² in the ab plane and 19.7 along c, with a harmonic mean of 13.4.", "The mean plasma frequency is 2.94 eV for the majority spin and 3.12 eV for the minority spin, which add in squares. In these sums the two spins have 0.32 and 0.24 states per eV and atom, with root-mean-square velocities of 4.22 and 5.14 × 10⁵ m/s. With one relaxation time, the current's spin polarisation is 6%, in favour of the minority spin.", "The remaining notes are on the crystal's structure and ground state.", "Another structure of this formula, one from Alexandria in space group I4/mmm, lies 10 meV per atom below the crystal.", "The magnetic order is undecided, since the lowest states are too close to rank with confidence."]}, "run_times": {"this_property": ["r²SCAN single point with band energies, 3 runs (4 atoms, 3,456 k-points, spin-polarised): from 14 s (bands at 270 k-points) to 39 s (bands at 320 k-points) on 16 vCPUs, summing to 72 s.", "BoltzTraP2, band interpolation and Boltzmann transport, 2 runs (4 atoms, 8 bands): 8 s (112 irreducible k-points) and 8 s (270 irreducible k-points) on 4 vCPUs (AMD EPYC).", "Together these used 20 vCPU-minutes."]}}